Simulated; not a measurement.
{"formula": "LiTlZnS2", "space_group": "I-4m2", "property": "effective masses", "method": {"name": "r²SCAN without spin–orbit coupling or phonons, as the bare bands' conductivity masses, averaged over each edge's carriers at 300 K", "program": "The DFT code and BoltzTraP2 26.3.1", "known_error": "Without spin–orbit coupling, masses in compounds of Tl, Pb, Bi, Po or At can be far off, and in our tests on two lead chalcogenides were about four times the measured ones or more."}, "notes": ["A carrier's mass is the harmonic mean over directions.", "The distance to the next band is the least at one k-point, among the states within 0.1 eV of the edge.", "Spin–orbit coupling on its heavy atoms can change the masses markedly.", "Coordinates of k are in the reciprocal axes of the conventional cell.", "The remaining notes are on the crystal's structure and ground state.", "The gap in r²SCAN is typically 20 to 30% too narrow, by our tests.", "With spin–orbit coupling a gap in r²SCAN is usually too narrow, so it needn't be nearer the real one than the gap without."], "structure": {"cell": {"a": 3.95, "c": 13.284}, "sites": [["Li", "2a", 0, 0, 0], ["Tl", "2c", 0, 0.5, 0.25], ["Zn", "2b", 0, 0, 0.5], ["S", "4f", 0, 0.5, 0.6005]], "relaxed_in": "r²SCAN", "starting_structure": "a calculated one, made by putting other elements into a structure from the Materials Project or the Crystallography Open Database and relaxing it with the learned potential PET-OMat"}, "values": {"electron_mass_mₑ": 0.31, "electron_masses_by_direction_mₑ": {"in the ab plane": 0.24, "along c": 0.82}, "electron_density_of_states_mass_mₑ": 0.35, "effective_density_of_conduction_states_at_300_K_per_cm3": 5.2e+18, "conduction_bottom_at": "zone-boundary point k = (0, 0, 1)", "distance_to_the_next_conduction_band_eV": 1.85, "hole_mass_mₑ": 0.59, "hole_masses_by_direction_mₑ": {"in the ab plane": 0.58, "along c": 0.6}, "hole_density_of_states_mass_mₑ": 0.54, "effective_density_of_valence_states_at_300_K_per_cm3": 9.9e+18, "valence_top_at": "zone-boundary point k = (0, 0, 1)", "distance_to_the_next_valence_band_eV": 0.33}, "ground_state": {"method": "r²SCAN", "program": "dft", "energy_above_hull_meV_per_atom": 36, "magnetic_order": "none"}, "run_times": {"this_property": ["r²SCAN single point with band energies, 6 runs (5 atoms, 100 k-points): from 8 s (bands at 60 k-points) to 25 s (bands at 216 k-points) on 4 vCPUs (Intel Xeon), summing to 85 s.", "BoltzTraP2, band interpolation and Boltzmann transport (5 atoms, 4 bands, 564 irreducible k-points): 23 s on 4 vCPUs (Intel Xeon).", "Together these used 7.2 vCPU-minutes."]}}